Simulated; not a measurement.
{"formula": "CsRbNiCl4", "space_group": "P2_1/m", "property": "orbital make-up of the electronic states", "method": {"name": "r²SCAN+U+rVV10 (U = 2.4 eV on Ni), with Löwdin's projections of the states", "program": "our DFT code", "known_error": "In our tests on eleven compounds of Cr to Ni, VASP's U, which acts on other orbitals than our DFT code's, gave the d states 1 to 9 points more of the valence edge, in one made the lowest empty state another band's, and moved the d states' centre up by up to 0.4 eV and the anion's p down by up to 0.6 in the five where those were compared, while another choice of orbitals often changes a share by 10 to 60% of itself."}, "notes": ["Our DFT code projects the states on free atoms' orbitals, made orthogonal by Löwdin's method, and our own script averages over energy, so counts and shares are approximate.", "A shell's centre is the mean energy of the middle 80% of its filled states, over all its element's atoms, and its marks are the means around their 10% and 90% points. Its count includes its share of the bonds, so a formally empty shell has one too.", "Energies are from the valence-band top, and states are counted down to −12 eV, or −17 for Cs 5p, Rb 4p and Cl 3p. A shell may have gaps between its marks, so its centre is a mean and needn't be a level. Weight in a distant band can pull a mark far out, and the centre too.", "The U lowers the filled states of the shell that it acts on and raises the empty ones, so these figures depend on its size.", "The shares of the highest filled and the lowest empty state are means over any states that are degenerate with them. Those within 0.3 eV can differ, since a flatter band nearby can outweigh that state.", "The rest of the states lies in shells that aren't named, such as most elements' outer s, or in no orbital, as between the atoms. Most metals' empty p shells aren't projected on, so their neighbours' counts and shares take in part of that weight.", "The empty d shell of Cs isn't projected on, so the other atoms' shares take in part of that weight.", "These states are calculated without spin–orbit coupling, which would split Cs 5p and Rb 4p.", "The remaining notes are on the crystal's structure and ground state.", "In our tests on five chlorides and bromides, the gap in r²SCAN with a U was up to 1.5 eV too narrow.", "r²SCAN+U+rVV10 can choose the wrong magnetic order, or give one to a crystal that really has none."], "caution": "The crystal's structure or ground state is in some doubt; see the notes after the results.", "values": {"filled_shells": {"Cs 5p": {"electrons_per_atom": 6.0, "centre_eV": -6.23, "lower_mark_eV": -6.3, "upper_mark_eV": -6.0}, "Rb 4p": {"electrons_per_atom": 6.0, "centre_eV": -8.78, "lower_mark_eV": -8.9, "upper_mark_eV": -8.7}, "Ni 3d": {"electrons_per_atom": 8.2, "centre_eV": -3.18, "lower_mark_eV": -4.9, "upper_mark_eV": -0.6}, "Cl 3p": {"electrons_per_atom": 5.7, "centre_eV": -1.43, "lower_mark_eV": -3.2, "upper_mark_eV": -0.4}}, "shares_within_0.3_eV_of_the_valence_band_top_percent": {"Cl 3p": 74, "Ni 3d": 25, "the rest": 2}, "shares_within_0.3_eV_of_the_conduction_band_bottom_percent": {"Ni 3d": 81, "Cl 3p": 15, "the rest": 5}, "shares_of_the_highest_filled_state_percent": {"Cl 3p": 71, "Ni 3d": 27, "the rest": 2}, "shares_of_the_lowest_empty_state_percent": {"Ni 3d": 81, "Cl 3p": 14, "the rest": 5}}, "structure": {"cell": {"a": 6.478, "b": 7.076, "c": 9.545, "beta": 104.98}, "sites": [["Cs", "2e", 0.2343, 0.25, 0.4078], ["Rb", "2e", 0.6629, 0.25, 0.9657], ["Ni", "2e", 0.1018, 0.25, 0.7885], ["Cl", "2e", 0.1871, 0.25, 0.0357], ["Cl", "2e", 0.7695, 0.25, 0.6411], ["Cl", "4f", 0.2781, -0.002, 0.7338]], "relaxed_in": "r²SCAN+U+rVV10 (U = 2.4 eV on Ni)", "starting_structure": "a calculated one from the Alexandria database"}, "ground_state": {"method": "r²SCAN+U+rVV10", "program": "our DFT code", "energy_above_hull_meV_per_atom": 67, "magnetic_order": "antiferromagnetic"}, "notes_on_the_results": {"notes": ["The highest energy at which Cs 5p holds most of the states is −6.11 eV, and the next band begins 1.15 eV above that. The highest energy at which Rb 4p holds most of the states is −8.71 eV, and the next band begins 2.35 eV above that.", "The remaining notes are on the crystal's structure and ground state.", "The electrons with a U may settle in several states, and this is the lowest that a search found in this cell."]}, "run_times": {"this_property": ["Our DFT code, r²SCAN+U+rVV10 single point with density of states (28 atoms, 36 k-points, 216-point k-mesh for the density of states, spin-polarised): 3.8 min on 16 vCPUs (Intel Xeon)."]}}